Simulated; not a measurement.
{"formula": "V3C2", "space_group": "Cmcm", "property": "electric field gradients and quadrupole couplings", "method": {"name": "r²SCAN", "program": "dft", "known_error": "In our tests on 74 crystals, 83 quadrupole couplings of various elements lay typically 10% from the measured ones, and within 25% four times in five, though small ones can be far off."}, "notes": ["The gradients are for atoms at rest. Vzz is the tensor's principal value of largest size. A coupling is the size of eQVzz/h, for the isotope's tabulated quadrupole moment Q (Stone, IAEA, INDC(NDS)-0833, 2021). A site's number counts its element's sites in the structure's order."], "caution": "Some of these results are doubtful; see the notes after them.", "values": {"sites": {"V1": {"Vzz_1e21_V_per_m2": -4.03, "asymmetry": 0.13, "Vzz_axis": "along c", "isotope": "51V", "quadrupole_coupling_size_MHz": 5.07, "highest_NQR_line_MHz": 1.08}, "V2": {"Vzz_1e21_V_per_m2": 1.71, "asymmetry": 0.34, "Vzz_axis": "at 84° to its shortest bond (to C)", "isotope": "51V", "quadrupole_coupling_size_MHz": 2.15, "highest_NQR_line_MHz": 0.455}, "C1": {"Vzz_1e21_V_per_m2": -0.63, "asymmetry": 0.26}, "C2": {"Vzz_1e21_V_per_m2": 1.56, "asymmetry": 0.5}}}, "structure": {"cell": {"a": 2.92, "b": 9.378, "c": 7.083}, "sites": [["V", "4c", 0, 0.0894, 0.25], ["V", "8f", 0, 0.3603, 0.072], ["C", "4a", 0, 0, 0], ["C", "4c", 0, 0.7374, 0.25]], "relaxed_in": "r²SCAN", "starting_structure": "a calculated one from the Alexandria database"}, "ground_state": {"method": "r²SCAN", "program": "dft", "energy_above_hull_meV_per_atom": 27, "magnetic_order": "none"}, "notes_on_the_results": {"notes": ["By Löwdin's projections, V1's d orbitals hold 3.88 electrons, and dxy + dx²−y² − (dxz + dyz)/2 − dz² is −0.07, with z along the axis of Vzz; V2's d orbitals hold 3.89 electrons, and dxy + dx²−y² − (dxz + dyz)/2 − dz² is −0.20, with z along the axis of Vzz. These counts move charge from anions to cations, so they compare only between sites with like neighbours, and to about 0.03 electron. A positive imbalance makes Vzz more positive, but uneven p orbitals, which aren't counted, often outweigh it.", "At C1 and C2, a coarser mesh of k-points may change the gradient by up to a quarter, or by 0.04 × 10²¹ V/m² where it is small.", "The remaining notes are on the crystal's structure and ground state.", "Learned potentials relaxed some other structures of this formula and put them higher, and DFT didn't calculate them, so one may still be lower."]}, "run_times": {"this_property": ["r²SCAN single point with electric field gradients, 2 runs (10 atoms): 10 s (1,920 k-points) and 18 s (4,200 k-points) on 16 vCPUs (AMD EPYC).", "r²SCAN single point (10 atoms, 960 k-points): 25 s on 4 vCPUs (AMD EPYC).", "Together these used 9.1 vCPU-minutes."]}}